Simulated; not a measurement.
{"formula": "Ag6Te2Se", "space_group": "C2/c", "property": "orbital make-up of the electronic states", "method": {"name": "r²SCAN+rVV10, with Löwdin's projections of the states", "program": "our DFT code", "known_error": "In our tests on 61 crystals, our DFT code and VASP agreed within 0.05 eV on a centre and 1 point on a share nine times in ten, but another choice of orbitals often changes a share by 10 to 60% of itself, and typically moves a centre by 0.1 eV, or by 0.3 for an early metal's d and 0.7 for a metal's p."}, "notes": ["Our DFT code projects the states on free atoms' orbitals, made orthogonal by Löwdin's method, and our own script averages over energy, so counts and shares are approximate.", "A shell's centre is the mean energy of the middle 80% of its filled states, over all its element's atoms, and its marks are the means around their 10% and 90% points. Its count includes its share of the bonds, so a formally empty shell has one too.", "Energies are from the Fermi level, and states are counted down to −12 eV, or −17 for Te 5s, Te 5p and Se 4p. A shell may have gaps between its marks, so its centre is a mean and needn't be a level. Weight in a distant band can pull a mark far out, and the centre too.", "Densities of states are of both spins, and are converged to about 5%, except beside narrow peaks and in dips. Those at the Fermi level are averaged over about 0.1 eV, so beside a steep edge they take in its tail.", "The rest of the states lies in shells that aren't named, such as most elements' outer s, or in no orbital, as between the atoms. Most metals' empty p shells aren't projected on, so their neighbours' counts and shares take in part of that weight.", "These states are calculated without spin–orbit coupling, which would split Se 4p and Te 5p.", "The remaining notes are on the crystal's structure and ground state.", "The ground state's band edges weren't searched for again with spin–orbit coupling, so its gap with that may be too wide. The ground state's two gaps alone don't show whether spin–orbit coupling has inverted the bands.", "r²SCAN+rVV10 puts Cu's and Ag's filled d levels too high, so such a compound's gap is typically 0.6 to 1.1 eV too narrow, and can close."], "caution": "The crystal's structure or ground state is in some doubt; see the notes after the results.", "values": {"filled_shells": {"Ag 4d": {"electrons_per_atom": 9.9, "centre_eV": -4.62, "lower_mark_eV": -5.8, "upper_mark_eV": -3.3}, "Te 5s": {"electrons_per_atom": 1.9, "centre_eV": -11.54, "lower_mark_eV": -12.2, "upper_mark_eV": -6.4}, "Te 5p": {"electrons_per_atom": 4.6, "centre_eV": -3.04, "lower_mark_eV": -5.9, "upper_mark_eV": -0.8}, "Se 4p": {"electrons_per_atom": 4.8, "centre_eV": -3.15, "lower_mark_eV": -6.0, "upper_mark_eV": -0.9}}, "states_at_the_fermi_level_per_eV_per_atom": 0.016, "mean_states_per_eV_per_atom_in_ranges_from_the_fermi_level": {"−1.5 to 0 eV": 0.42, "−0.3 to 0 eV": 0.091, "0 to 0.3 eV": 0.022, "0 to 1.5 eV": 0.19}, "shares_at_the_fermi_level_percent": {"Te 5p": 56, "Ag 4d": 18, "Se 4p": 11, "Te 5s": 1, "the rest": 13}, "states_at_the_fermi_level_per_eV_per_atom_of_its_element": {"Ag 4d": 0.004, "Te 5s": 0.001, "Te 5p": 0.041, "Se 4p": 0.017}}, "structure": {"cell": {"a": 11.947, "b": 13.811, "c": 4.949, "beta": 98.22}, "sites": [["Ag", "8f", 0.0685, 0.175, 0.5359], ["Ag", "8f", 0.1978, 0.2968, 0.2454], ["Ag", "8f", 0.1156, 0.3771, 0.7314], ["Te", "8f", 0.1576, 0.0975, 1.0682], ["Se", "4e", 0, 0.4056, 0.25]], "relaxed_in": "r²SCAN+rVV10", "starting_structure": "a calculated one from the Alexandria database"}, "ground_state": {"method": "r²SCAN+rVV10", "program": "our DFT code", "energy_above_hull_meV_per_atom": 67, "magnetic_order": "none"}, "notes_on_the_results": {"notes": ["Within 1.5 eV of the Fermi level the density of states, per eV and atom and averaged over about 0.1 eV, is highest (0.66) at −1.20 eV. Within 1.5 eV of the Fermi level it is lowest (0.011) at +0.05 eV.", "The remaining notes are on the crystal's structure and ground state.", "The crystal's relaxation moved far from the starting structure.", "Another structure of this formula, one from Alexandria in space group C2/m, lies 24 meV per atom below the crystal."]}, "run_times": {"this_property": ["Our DFT code, r²SCAN+rVV10 single point with density of states (18 atoms, 112 k-points, 896-point k-mesh for the density of states): 3.3 min on 16 vCPUs (Intel Xeon)."]}}